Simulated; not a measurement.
{"formula": "Ba2RhPt3Sb4", "space_group": "P-4m2", "property": "orbital make-up of the electronic states", "method": {"name": "r²SCAN, with Löwdin's projections of the states", "program": "our DFT code", "known_error": "In our tests on 61 crystals, our DFT code and VASP agreed within 0.05 eV on a centre and 1 point on a share nine times in ten, but another choice of orbitals often changes a share by 10 to 60% of itself, and typically moves a centre by 0.1 eV, or by 0.3 for an early metal's d and 0.7 for a metal's p."}, "notes": ["Our DFT code projects the states on free atoms' orbitals, made orthogonal by Löwdin's method, and our own script averages over energy, so counts and shares are approximate.", "A shell's centre is the mean energy of the middle 80% of its filled states, over all its element's atoms, and its marks are the means around their 10% and 90% points. Its count includes its share of the bonds, so a formally empty shell has one too.", "Energies are from the Fermi level, and states are counted down to −12 eV, or −17 for Ba 5p, Sb 5s and Sb 5p. A shell may have gaps between its marks, so its centre is a mean and needn't be a level. Weight in a distant band can pull a mark far out, and the centre too.", "Densities of states are of both spins, and are converged to about 5%, except beside narrow peaks and in dips. Those at the Fermi level are averaged over about 0.1 eV, so beside a steep edge they take in its tail.", "The rest of the states lies in shells that aren't named, such as most elements' outer s, or in no orbital, as between the atoms. Most metals' empty p shells aren't projected on, so their neighbours' counts and shares take in part of that weight.", "The empty d shell of Ba is projected on for the shares, and not for the counts.", "The d shell of Ba is wide enough to take in part of the neighbours' states, so its weight at the Fermi level can be too high.", "These states are calculated without spin–orbit coupling, which would split Ba 5p, Pt 5d and Sb 5p."], "values": {"filled_shells": {"Ba 5p": {"electrons_per_atom": 6.0, "centre_eV": -13.55, "lower_mark_eV": -13.8, "upper_mark_eV": -12.5}, "Rh 4d": {"electrons_per_atom": 8.6, "centre_eV": -2.09, "lower_mark_eV": -3.9, "upper_mark_eV": -0.6}, "Pt 5d": {"electrons_per_atom": 9.2, "centre_eV": -3.56, "lower_mark_eV": -5.1, "upper_mark_eV": -1.8}, "Sb 5s": {"electrons_per_atom": 1.7, "centre_eV": -9.87, "lower_mark_eV": -11.6, "upper_mark_eV": -4.0}, "Sb 5p": {"electrons_per_atom": 3.6, "centre_eV": -3.69, "lower_mark_eV": -6.5, "upper_mark_eV": -0.7}}, "states_at_the_fermi_level_per_eV_per_atom": 0.58, "mean_states_per_eV_per_atom_in_ranges_from_the_fermi_level": {"−1.5 to 0 eV": 0.56, "−0.3 to 0 eV": 0.53, "0 to 0.3 eV": 0.59, "0 to 1.5 eV": 0.4}, "shares_at_the_fermi_level_percent": {"Sb 5p": 33, "Pt 5d": 19, "Rh 4d": 18, "Ba 5d": 17, "Sb 5s": 5, "the rest": 8}, "states_at_the_fermi_level_per_eV_per_atom_of_its_element": {"Ba 5d": 0.49, "Rh 4d": 1.05, "Pt 5d": 0.38, "Sb 5s": 0.077, "Sb 5p": 0.47}}, "structure": {"cell": {"a": 4.775, "c": 10.576}, "sites": [["Ba", "2g", 0, 0.5, 0.2467], ["Rh", "1a", 0, 0, 0], ["Pt", "1b", 0.5, 0.5, 0], ["Pt", "2g", 0, 0.5, 0.6208], ["Sb", "1c", 0.5, 0.5, 0.5], ["Sb", "1d", 0, 0, 0.5], ["Sb", "2g", 0, 0.5, 0.8805]], "relaxed_in": "r²SCAN", "starting_structure": "a calculated one from the Alexandria database"}, "ground_state": {"method": "r²SCAN", "program": "our DFT code", "energy_above_hull_meV_per_atom": 19, "magnetic_order": "none"}, "notes_on_the_results": {"notes": ["Within 1.5 eV of the Fermi level the density of states, per eV and atom and averaged over about 0.1 eV, is highest (0.80) at the lower end of that range. Within 1.5 eV of the Fermi level it is lowest (0.28) at +0.70 eV."]}, "run_times": {"this_property": ["Our DFT code, r²SCAN single point with density of states, 2 runs (10 atoms, 256 k-points, 1,372-point k-mesh for the density of states): 46 to 53 s each on 16 vCPUs (AMD EPYC).", "Of these, the runs added for the analysis of the shells (methods run: r²SCAN) used 12 vCPU-minutes.", "Of these, the runs added for the analysis of the Fermi level (methods run: r²SCAN) used 14 vCPU-minutes.", "A calculation may also rest on runs that weren't added for it."]}}